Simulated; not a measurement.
{"fragment": "CH3CC", "formula": "C3H3", "face": "CoSi₂(110)", "about": "Part of a network of reactions for the thermal atomic layer deposition of CoSi2 on itself. The slab was cut from the crystal at rev-vdW-DF2's lattice (a = 5.349 Å), and is 7.6 Å thick, with its lowest 60% of atoms held and Co and Si outermost. In rev-vdW-DF2 its surface energy is 16% above that of the lowest face that was tried, (111), at chemical potentials midway between those of the film's equilibria with its two neighbouring solids. In rev-vdW-DF2's tests of this slab with Cl, CO and an adatom, a finer k-mesh than the energies' moved an energy of adsorption by up to 0.03 eV (1.8%), a wider cell (where the site was the same) by 0.02 eV (1.3%), and more held layers by 0.03 eV (1.8%), where the percentages are of those energies' mean size.", "method": "Plane-wave PAW DFT. rev-vdW-DF2 made the structures and vibrations, from starts that learned potentials proposed, and r²SCAN+rVV10, optB88-vdW and RPBE are single points on those structures. optB88-vdW is close kin to rev-vdW-DF2, so their agreement shows little, and RPBE has no dispersion, so it binds large fragments too weakly. A star marks what is adsorbed. Each fragment is alone in its cell on a clean face, where a film that grows is crowded and rough. Energies are electronic, with no zero-point energy unless they say so. The slab is Co30Si60, with its lowest 54 atoms held, in a cell of 1.21 nm² by 25 Å, with a dipole correction. Its k-mesh is 2×2 shifted for structures and 3×3 shifted for energies, which are extrapolated from a Gaussian smearing of 0.2 eV. Each energy had a search for lower electronic states. rev-vdW-DF2's also tested for a magnet, and the other methods have spin only where it found one. Free molecules and solids were relaxed in rev-vdW-DF2 too, in cells and meshes of their own, and each method has one cutoff for them and the slab. Atoms count as bonded within 1.22 times the sum of their covalent radii plus 0.1 Å, and hollows of different stacking aren't told apart. Wavenumbers are with the slab held still, so by the reduced mass the stretch of a bond to one of its atoms is too low, by up to about half where that atom is much the lighter.", "search": "The learned potential PET-MAD relaxed 112 starts, which were made by docking it at random sites. It then tried 64 changes to the lowest. Another learned potential relaxed 144 more starts. DFT relaxed 5 of the proposed structures.", "known_errors": ["Against 9 binding energies of H, O and small molecules on Ru, Rh and Ir, derived from measurements, the mean absolute error was 0.33 eV (29% of the mean size) in rev-vdW-DF2, 0.49 (43%) in r²SCAN+rVV10, 0.33 (29%) in optB88-vdW and 0.29 (25%) in RPBE. In rev-vdW-DF2, all of them were too strong. RPBE's error is mostly that of NH₃ and two alkanes, which it binds too weakly or not at all. In rev-vdW-DF2, 7 differences between them of over 0.2 eV (0.61 on average) were 25% off, and 100% had the right sign. So rev-vdW-DF2 missed our pass mark (0.2 eV and 25%, with differences under 50% off and 85% right in sign). Trends between faces are barely tested. No measured case had a halogen, a precursor or a large ligand, or was on Mo or a compound.", "A random 75 early fragments were searched again, about three times as hard and from another seed. In rev-vdW-DF2 that found a state over 0.1 eV lower (3% of a mean formation energy) in 6 of them, by at most 0.8 eV. The larger ones among them had had about 50 to 65 starts on PET-MAD, where later ones have 112."], "formation_energy_eV": {"reaction": "3 CH4(g) → CH3CC* + 4.5 H2(g)", "rev-vdW-DF2": 3.5, "r²SCAN+rVV10": 3.73, "optB88-vdW": 3.49, "RPBE": 4.36, "range": "0.87 eV, 23% of their mean size (0.24 eV without RPBE)", "signs": "agree"}, "in_rev-vdW-DF2": {"bonded": "C to 1 Co and 1 Si (×2)", "bonds_to_the_slab_Å": {"C1–Si(s)": [1.81], "C1–Co(s)": [1.91], "C2–Si(s)": [1.96], "C2–Co(s)": [2.18]}, "own_bonds_Å": {"C1–C2": 1.34, "C2–C3": 1.51, "C3–H4": 1.1, "C3–H5": 1.1, "C3–H6": 1.1}, "bader_charge_e": -1.44, "bader_charges_e": {"C1": -0.98, "C2": -0.58, "C3": 0.05, "H4": 0.03, "H5": 0.03, "H6": 0.03}, "work_function_eV": {"clean": 5.09, "with_it": 4.74}, "d_band_centre_of_the_bonded_atoms_when_clean_eV": -1.17, "largest_move_of_a_slab_atom_Å": 0.15, "wavenumbers_cm-1": "82 100 174 275 341 370 407 604 947 990 1032 1340 1418 1422 1521 2934 2995 3023", "poses_and_their_eV_above_it_on_the_structures_mesh": [["C to 1 Co and 1 Si (×2)", 0.0], ["C to 1 Co and 1 Si; C to 1 Co", 0.26], ["C to 1 Co and 1 Si; C to 1 Si", 0.4]], "structure_Å": "C1 0.00 0.00 1.11; C2 0.48 -1.18 1.53; C3 0.69 -1.67 2.94; H4 -0.12 -2.35 3.23; H5 1.63 -2.24 3.00; H6 0.73 -0.83 3.65; Co(s) 1.59 -0.03 0.05; Si(s) -0.41 1.41 0.06; Si(s) 0.96 -2.32 0.02"}, "run_times": ["a search for a fragment's poses with the learned potential PET-MAD (96 atoms): 711 s on 16 vCPUs (AMD EPYC).", "relaxations with a learned potential, and not DFT (96 atoms): 19 s on one shared H100.", "rev-vdW-DF2 relaxation of a slab, 6 runs (90 to 96 atoms): 25 to 495 s each on 16 vCPUs (AMD EPYC, Intel Xeon).", "rev-vdW-DF2 single point on a slab, with a search for lower electronic states, 3 runs (90 to 96 atoms): 59 to 470 s each on 16 vCPUs (AMD EPYC, Intel Xeon).", "r²SCAN+rVV10 single point on a slab, with a search for lower electronic states, 2 runs (90 to 96 atoms): 132 to 274 s each on 16 vCPUs (AMD EPYC).", "optB88-vdW single point on a slab, with a search for lower electronic states, 2 runs (90 to 96 atoms): 154 to 184 s each on 16 vCPUs (Intel Xeon).", "RPBE single point on a slab, with a search for lower electronic states, 2 runs (90 to 96 atoms): 38 to 41 s each on 16 vCPUs (AMD EPYC).", "rev-vdW-DF2 force constants of an adsorbate by finite differences in the DFT code (96 atoms): 1,537 s on 16 vCPUs (Intel Xeon)."]}